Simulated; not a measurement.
{"formula": "YIrP", "space_group": "P2_13", "property": "orbital make-up of the electronic states", "method": {"name": "r²SCAN, with Löwdin's projections of the states", "program": "our DFT code", "known_error": "In our tests on 61 crystals, our DFT code and VASP agreed within 0.05 eV on a centre and 1 point on a share nine times in ten, but another choice of orbitals often changes a share by 10 to 60% of itself, and typically moves a centre by 0.1 eV, or by 0.3 for an early metal's d and 0.7 for a metal's p."}, "notes": ["Our DFT code projects the states on free atoms' orbitals, made orthogonal by Löwdin's method, and our own script averages over energy, so counts and shares are approximate.", "A shell's centre is the mean energy of the middle 80% of its filled states, over all its element's atoms, and its marks are the means around their 10% and 90% points. Its count includes its share of the bonds, so a formally empty shell has one too.", "Energies are from the Fermi level, and states are counted down to −12 eV, or −17 for Y 4d and P 3p. A shell may have gaps between its marks, so its centre is a mean and needn't be a level. Weight in a distant band can pull a mark far out, and the centre too.", "Densities of states are of both spins, and are converged to about 5%, except beside narrow peaks and in dips. Those at the Fermi level are averaged over about 0.1 eV, so beside a steep edge they take in its tail.", "The rest of the states lies in shells that aren't named, such as most elements' outer s, or in no orbital, as between the atoms. Most metals' empty p shells aren't projected on, so their neighbours' counts and shares take in part of that weight.", "The d shell of Y is wide enough to take in part of the neighbours' states, so its weight in the filled states and at the Fermi level can be too high.", "These states are calculated without spin–orbit coupling, which would split Ir 5d."], "values": {"filled_shells": {"Y 4d": {"electrons_per_atom": 2.1, "centre_eV": -2.84, "lower_mark_eV": -8.2, "upper_mark_eV": -0.5}, "Ir 5d": {"electrons_per_atom": 8.0, "centre_eV": -3.32, "lower_mark_eV": -6.0, "upper_mark_eV": -1.5}, "P 3p": {"electrons_per_atom": 3.6, "centre_eV": -4.97, "lower_mark_eV": -6.8, "upper_mark_eV": -1.5}}, "states_at_the_fermi_level_per_eV_per_atom": 0.18, "mean_states_per_eV_per_atom_in_ranges_from_the_fermi_level": {"−1.5 to 0 eV": 0.4, "−0.3 to 0 eV": 0.49, "0 to 0.3 eV": 0.21, "0 to 1.5 eV": 0.42}, "shares_at_the_fermi_level_percent": {"Y 4d": 41, "Ir 5d": 29, "P 3p": 15, "the rest": 15}, "states_at_the_fermi_level_per_eV_per_atom_of_its_element": {"Y 4d": 0.22, "Ir 5d": 0.16, "P 3p": 0.081}}, "structure": {"cell": {"a": 6.118}, "sites": [["Y", "4a", 0.0856, 0.0856, 0.0856], ["Ir", "4a", 0.4275, 0.4275, 0.4275], ["P", "4a", 0.8148, 0.8148, 0.8148]], "relaxed_in": "r²SCAN", "starting_structure": "a calculated one from the Alexandria database"}, "ground_state": {"method": "r²SCAN", "program": "our DFT code", "energy_above_hull_meV_per_atom": 0, "magnetic_order": "none"}, "notes_on_the_results": {"notes": ["Within 1.5 eV of the Fermi level the density of states, per eV and atom and averaged over about 0.1 eV, is highest (0.90) at the lower end of that range. Within 1.5 eV of the Fermi level it is lowest (0.15) at +0.05 eV."]}, "run_times": {"this_property": ["Our DFT code, r²SCAN single point with density of states (12 atoms, 6×6×6 k-mesh, 11×11×11 k-mesh for the density of states): 16 s on 16 vCPUs (AMD EPYC)."]}}